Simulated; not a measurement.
{"material": "amorphous Al₀.₈Mg₀.₂O₁.₄ on Ge", "family": "amorphous insulators on silicon, germanium and other cubic channels", "design": {"channel": "Ge", "host": "Al", "guest": "Mg", "share": 0.2, "nitrogen": 0}, "what": "one periodic stack of amorphous Al₀.₈Mg₀.₂O₁.₄ and Ge(001), with two interfaces", "formula": "Al52Mg13Ge88O107", "method": "A stack is periodic, with two abrupt interfaces on Ge(001), and has no native oxide, interlayer, hydrogen or fixed charge. The insulator has just enough extra anions to take the electrons of the faces' cut bonds. The insulator was melted and quenched between the faces by the learned potential PET-MAD, with every mass set to 25 u, under restraints that keep the channel whole, its back bonds free of anions, the anions apart and the film unpolarised. Then r²SCAN relaxed it for up to about eight steps at one k-point, with the channel's inner planes held, and lined up the two sides by the potentials at their atoms. The insulator's edges are medians over 6 cells of the glass alone, which PET-MAD quenched and r²SCAN relaxed. They are from PBE0 with 1/ε∞ of exact exchange, in one snapshot of PET-MAD's zero-point and 300 K vibrations. The channel's edges are HSE06's at r²SCAN's lattice, with the valence edge raised as spin–orbit coupling raises r²SCAN's. The code is our DFT code, but for the channel's lattice and spin–orbit shift and the glass's ε∞, which are VASP's.", "check_against_measurements": {"summary": "This method failed its check, against internal photoemission from one group on 12 channels and photoemission from seven groups on silicon. Between channels, a change in the insulator's conduction edge over the channel's valence edge was 0.68 eV off (root mean square), where 0.5 was allowed and predicting no change gives 0.70. A change of insulator was 0.69 eV off for electrons, against 0.64, and 0.87 for holes, against 0.92. Without silica, both were about twice as far off as predicting no change. Against internal photoemission, the conduction edges of insulators other than silica lay 0.5 eV too low on silicon, on average, and 0.5 eV too high on germanium. Barriers for holes were 0.7 eV too high on average, and Al₂O₃'s and HfO₂'s on silicon 0.9 to 2.3 eV too high. Nine of the alloy channels weren't compared, SiGe among them. The channel's gap, which the barrier for electrons subtracts, is unchecked, as are the density, the permittivity and the bonds.", "properties": {}}, "caveats": ["The potential feels no long-range field, and it sets where the ions near the interface end up, and so the interface's dipole. Melting eight pairs again in r²SCAN moved their mean barriers by up to 0.7 eV, and the standard errors leave that out.", "A stack has a gap if r²SCAN gives it over 0.3 eV at its one k-point. The others are averaged in, and the mean is unsound if they are the majority.", "By our own rule, a cell is partly crystallised if its cations' strongest Bragg peak is over half a perfect crystal's. Glassy ones have 0.15 to 0.4 of it, and some lie between.", "The hybrid's gaps of these glasses can miss those of real films by about 2 eV either way. Silica's is 9.9 eV against a measured 8.9 (Afanas'ev and Stesmans, 2000)."], "against_photoemission": "This very pair wasn't compared. In the check's Al₂O₃ on Ge, the insulator's conduction edge over the channel's valence edge is 0.58 eV above one group's measured value, and the barrier for holes is 0.48 eV above what follows from that group's gap of the insulator. This design may miss by another amount.", "this_stack": {"electron_barrier_ev": 3.0, "hole_barrier_ev": 3.364, "r2scan_gap_at_one_k_point_ev": 0.021}, "mean_of_all_stacks": {"electron_barrier_ev": 2.925, "hole_barrier_ev": 3.44, "percent_with_a_gap": 70.0}, "partly_crystallised": false, "strongest_bragg_peak_of_the_cations": 0.172, "mean_atom_of_the_channel_faces": {"bonds_to_insulator_anions": 2.0, "bonds_to_insulator_cations": 0.062, "bonds_along_the_face": 0.125, "share_with_under_four_bonds": 0.0}, "largest_force_left_ev_angstrom": 0.082, "quench_ps": 13.8, "structure_from_learned_potential": {"lattice_angstrom": [[11.361, 0.0, 0.0], [0.0, 11.361, 0.0], [0.0, 0.0, 32.653]], "sites_fractional": [["Ge", 0.9568, 0.963, 0.4423], ["Ge", 0.2459, 0.24, 0.4333], ["Ge", 0.0214, 0.5129, 0.4344], ["Ge", 0.2229, 0.7238, 0.4355], ["Ge", 0.5177, 0.0104, 0.4352], ["Ge", 0.7344, 0.2059, 0.4474], ["Ge", 0.5376, 0.535, 0.4456], ["Ge", 0.7545, 0.7483, 0.4249], ["Ge", 0.135, 0.3789, 0.3912], ["Ge", 0.3794, 0.1258, 0.3915], ["Ge", 0.114, 0.8756, 0.3958], ["Ge", 0.3837, 0.6251, 0.3959], ["Ge", 0.6332, 0.3698, 0.402], ["Ge", 0.8737, 0.1166, 0.3956], ["Ge", 0.6208, 0.875, 0.3881], ["Ge", 0.8852, 0.6183, 0.3888], ["Ge", 0.9997, 0.2506, 0.3512], ["Ge", 0.249, 0.9963, 0.3507], ["Ge", 0.0021, 0.7522, 0.3476], ["Ge", 0.2582, 0.5031, 0.3489], ["Ge", 0.5056, 0.2563, 0.3509], ["Ge", 0.7507, 0.0021, 0.348], ["Ge", 0.4948, 0.7489, 0.3479], ["Ge", 0.7497, 0.4918, 0.3508], ["Ge", 0.125, 0.125, 0.3044], ["Ge", 0.375, 0.375, 0.3044], ["Ge", 0.125, 0.625, 0.3044], ["Ge", 0.375, 0.875, 0.3044], ["Ge", 0.625, 0.125, 0.3044], ["Ge", 0.875, 0.375, 0.3044], ["Ge", 0.625, 0.625, 0.3044], ["Ge", 0.875, 0.875, 0.3044], ["Ge", 0.0, 0.0, 0.2609], ["Ge", 0.25, 0.25, 0.2609], ["Ge", 0.0, 0.5, 0.2609], ["Ge", 0.25, 0.75, 0.2609], ["Ge", 0.5, 0.0, 0.2609], ["Ge", 0.75, 0.25, 0.2609], ["Ge", 0.5, 0.5, 0.2609], ["Ge", 0.75, 0.75, 0.2609], ["Ge", 0.125, 0.375, 0.2175], ["Ge", 0.375, 0.125, 0.2175], ["Ge", 0.125, 0.875, 0.2175], ["Ge", 0.375, 0.625, 0.2175], ["Ge", 0.625, 0.375, 0.2175], ["Ge", 0.875, 0.125, 0.2175], ["Ge", 0.625, 0.875, 0.2175], ["Ge", 0.875, 0.625, 0.2175], ["Ge", 0.0, 0.25, 0.174], ["Ge", 0.25, 0.0, 0.174], ["Ge", 0.0, 0.75, 0.174], ["Ge", 0.25, 0.5, 0.174], ["Ge", 0.5, 0.25, 0.174], ["Ge", 0.75, 0.0, 0.174], ["Ge", 0.5, 0.75, 0.174], ["Ge", 0.75, 0.5, 0.174], ["Ge", 0.125, 0.125, 0.1305], ["Ge", 0.375, 0.375, 0.1305], ["Ge", 0.125, 0.625, 0.1305], ["Ge", 0.375, 0.875, 0.1305], ["Ge", 0.625, 0.125, 0.1305], ["Ge", 0.875, 0.375, 0.1305], ["Ge", 0.625, 0.625, 0.1305], ["Ge", 0.875, 0.875, 0.1305], ["Ge", 0.9935, 0.0044, 0.0886], ["Ge", 0.2535, 0.2547, 0.0861], ["Ge", 0.0058, 0.5, 0.0843], ["Ge", 0.2568, 0.7464, 0.0859], ["Ge", 0.4972, 0.0041, 0.0849], ["Ge", 0.7529, 0.2489, 0.085], ["Ge", 0.4975, 0.5042, 0.0871], ["Ge", 0.7566, 0.7474, 0.0887], ["Ge", 0.1412, 0.3846, 0.0387], ["Ge", 0.3798, 0.1377, 0.0396], ["Ge", 0.1343, 0.8899, 0.0502], ["Ge", 0.4002, 0.6439, 0.0398], ["Ge", 0.6337, 0.3883, 0.0457], ["Ge", 0.8755, 0.1216, 0.0399], ["Ge", 0.6398, 0.8801, 0.0473], ["Ge", 0.8894, 0.6384, 0.0435], ["Ge", 0.0508, 0.2119, 0.0067], ["Ge", 0.2055, 0.0496, 0.0068], ["Ge", 0.0121, 0.7817, 0.0032], ["Ge", 0.2943, 0.499, 0.994], ["Ge", 0.5003, 0.2842, 0.9996], ["Ge", 0.7785, 0.9589, 0.9903], ["Ge", 0.5875, 0.745, 0.9913], ["Ge", 0.7607, 0.5154, 0.0023], ["O", 0.3471, 0.4786, 0.8441], ["O", 0.6826, 0.6031, 0.5515], ["O", 0.8524, 0.4323, 0.9713], ["Al", 0.0128, 0.9005, 0.6127], ["O", 0.9122, 0.8596, 0.5753], ["O", 0.9496, 0.5048, 0.7527], ["Al", 0.5943, 0.6257, 0.7846], ["O", 0.1986, 0.9967, 0.9572], ["Al", 0.1734, 0.7681, 0.6741], ["O", 0.9833, 0.7417, 0.7593], ["O", 0.69, 0.8457, 0.5212], ["O", 0.2145, 0.0511, 0.5258], ["O", 0.4688, 0.3376, 0.8855], ["Al", 0.1082, 0.2838, 0.9093], ["Al", 0.7226, 0.3198, 0.7964], ["Al", 0.6769, 0.8826, 0.7641], ["O", 0.3038, 0.7396, 0.8973], ["O", 0.7297, 0.456, 0.6126], ["Al", 0.2504, 0.7825, 0.584], ["O", 0.1578, 0.9154, 0.5946], ["O", 0.2578, 0.7786, 0.7251], ["Al", 0.084, 0.0282, 0.8409], ["Al", 0.6017, 0.9679, 0.5135], ["O", 0.7335, 0.3486, 0.7433], ["Al", 0.5067, 0.4564, 0.8495], ["Al", 0.8815, 0.179, 0.8273], ["O", 0.3171, 0.6528, 0.5611], ["O", 0.024, 0.2295, 0.9533], ["Al", 0.2314, 0.0479, 0.5798], ["O", 0.1048, 0.1355, 0.8881], ["O", 0.3798, 0.0009, 0.7475], ["Al", 0.3247, 0.5032, 0.5781], ["O", 0.0045, 0.3852, 0.8908], ["O", 0.3033, 0.3152, 0.6673], ["O", 0.9032, 0.9653, 0.7102], ["Al", 0.0465, 0.0133, 0.6902], ["O", 0.9788, 0.0352, 0.6369], ["O", 0.7913, 0.2473, 0.4939], ["O", 0.0396, 0.251, 0.5226], ["O", 0.5881, 0.0064, 0.7774], ["Al", 0.4623, 0.9689, 0.5962], ["O", 0.1579, 0.1817, 0.5983], ["O", 0.019, 0.1465, 0.8058], ["Al", 0.1569, 0.2042, 0.7912], ["O", 0.1813, 0.9317, 0.8738], ["O", 0.5797, 0.3993, 0.6775], ["Al", 0.8056, 0.5294, 0.57], ["O", 0.4945, 0.8895, 0.6409], ["O", 0.3756, 0.3601, 0.5613], ["O", 0.3672, 0.3981, 0.7622], ["O", 0.2458, 0.3326, 0.9143], ["O", 0.971, 0.3173, 0.6218], ["Mg", 0.6698, 0.6204, 0.8878], ["O", 0.14, 0.1393, 0.4493], ["O", 0.2669, 0.5512, 0.9414], ["Al", 0.6107, 0.8118, 0.6608], ["Al", 0.4585, 0.1875, 0.8783], ["O", 0.344, 0.5459, 0.6849], ["O", 0.5608, 0.7668, 0.8877], ["O", 0.4042, 0.3933, 0.9759], ["Mg", 0.4637, 0.2782, 0.7814], ["O", 0.4827, 0.5466, 0.9029], ["O", 0.9859, 0.0111, 0.4913], ["O", 0.0985, 0.9739, 0.7446], ["Al", 0.3533, 0.3956, 0.5091], ["Mg", 0.8495, 0.9067, 0.8398], ["O", 0.285, 0.733, 0.6365], ["O", 0.8216, 0.5403, 0.8974], ["O", 0.769, 0.0448, 0.9418], ["Al", 0.9584, 0.7216, 0.5544], ["O", 0.6068, 0.5702, 0.8346], ["O", 0.9372, 0.4224, 0.464], ["O", 0.8622, 0.5001, 0.6771], ["O", 0.6577, 0.0827, 0.6982], ["O", 0.1488, 0.3529, 0.8097], ["O", 0.2459, 0.7593, 0.8099], ["O", 0.0296, 0.7911, 0.6509], ["Al", 0.212, 0.6401, 0.5184], ["O", 0.6842, 0.8462, 0.9629], ["Al", 0.9643, 0.9009, 0.761], ["Al", 0.8384, 0.3752, 0.6421], ["O", 0.1333, 0.4017, 0.7054], ["O", 0.914, 0.6201, 0.5942], ["Al", 0.887, 0.6333, 0.776], ["Al", 0.6226, 0.0831, 0.8282], ["O", 0.0857, 0.1669, 0.6836], ["O", 0.5688, 0.6597, 0.6583], ["O", 0.7378, 0.8856, 0.6403], ["O", 0.3598, 0.8866, 0.5654], ["O", 0.2713, 0.7617, 0.4857], ["O", 0.6615, 0.6116, 0.9744], ["Al", 0.3693, 0.0291, 0.8028], ["Mg", 0.3215, 0.2585, 0.6081], ["O", 0.7797, 0.2606, 0.6686], ["O", 0.8422, 0.8562, 0.4503], ["O", 0.068, 0.6746, 0.8849], ["Mg", 0.7049, 0.8829, 0.9064], ["Al", 0.4436, 0.6922, 0.9146], ["O", 0.4644, 0.1433, 0.8218], ["O", 0.6079, 0.1427, 0.8807], ["Mg", 0.3163, 0.9185, 0.5087], ["Al", 0.5313, 0.0674, 0.7305], ["O", 0.5833, 0.3582, 0.8134], ["Al", 0.1959, 0.2598, 0.702], ["Al", 0.7633, 0.9697, 0.6855], ["Al", 0.0914, 0.5306, 0.7304], ["O", 0.8772, 0.6775, 0.5127], ["O", 0.9009, 0.4218, 0.5496], ["O", 0.5911, 0.9999, 0.5658], ["Al", 0.6848, 0.1764, 0.9257], ["O", 0.1154, 0.6095, 0.6838], ["Al", 0.6561, 0.2653, 0.6989], ["Al", 0.8115, 0.473, 0.7262], ["Mg", 0.9991, 0.429, 0.831], ["O", 0.7411, 0.5925, 0.7588], ["O", 0.5211, 0.2226, 0.7295], ["O", 0.7372, 0.1642, 0.8061], ["O", 0.0162, 0.8995, 0.8177], ["O", 0.3651, 0.0931, 0.901], ["Al", 0.2185, 0.4717, 0.6639], ["O", 0.6655, 0.9456, 0.8508], ["O", 0.6163, 0.7759, 0.7965], ["O", 0.4137, 0.9049, 0.8345], ["Al", 0.2694, 0.4484, 0.798], ["Mg", 0.9229, 0.1234, 0.918], ["Al", 0.2256, 0.0457, 0.9081], ["Al", 0.5939, 0.5011, 0.6354], ["O", 0.805, 0.2625, 0.9125], ["Al", 0.1752, 0.6745, 0.9232], ["O", 0.5829, 0.2128, 0.9626], ["Al", 0.9149, 0.3333, 0.5067], ["O", 0.3692, 0.0924, 0.6016], ["O", 0.193, 0.5679, 0.771], ["O", 0.2293, 0.4852, 0.5228], ["O", 0.1054, 0.7128, 0.9686], ["O", 0.4499, 0.6368, 0.7677], ["O", 0.8175, 0.9014, 0.7814], ["Al", 0.7251, 0.6956, 0.5129], ["Mg", 0.0769, 0.7332, 0.8157], ["O", 0.6596, 0.6578, 0.4616], ["Al", 0.2839, 0.8323, 0.8544], ["O", 0.4505, 0.5277, 0.6132], ["Mg", 0.7435, 0.8977, 0.5791], ["Mg", 0.0667, 0.3678, 0.5723], ["Mg", 0.4232, 0.3982, 0.7048], ["O", 0.86, 0.3354, 0.8213], ["Al", 0.3549, 0.4353, 0.9058], ["Al", 0.8689, 0.4033, 0.9183], ["O", 0.1147, 0.7212, 0.5511], ["Al", 0.3051, 0.6847, 0.7653], ["O", 0.9176, 0.8893, 0.9793], ["O", 0.6625, 0.8573, 0.7119], ["O", 0.2379, 0.1986, 0.7473], ["O", 0.6362, 0.0798, 0.4677], ["Mg", 0.9622, 0.6314, 0.6501], ["Al", 0.0953, 0.1201, 0.5008], ["Al", 0.4092, 0.6413, 0.6488], ["O", 0.9401, 0.6072, 0.8257], ["O", 0.4702, 0.9472, 0.4832], ["O", 0.8179, 0.7731, 0.879], ["O", 0.8955, 0.062, 0.8632], ["O", 0.1858, 0.9364, 0.6775], ["Al", 0.0362, 0.181, 0.6317], ["O", 0.3308, 0.2844, 0.4746], ["O", 0.1242, 0.6153, 0.4605], ["Al", 0.5555, 0.8402, 0.8403], ["O", 0.4652, 0.4925, 0.4895], ["Al", 0.9153, 0.6524, 0.8781], ["Al", 0.2434, 0.9362, 0.7275], ["O", 0.4557, 0.745, 0.9642], ["O", 0.2278, 0.0792, 0.8161], ["O", 0.2001, 0.4606, 0.6101]]}, "structure_after_r2scan": {"lattice_angstrom": [[11.361, 0.0, 0.0], [0.0, 11.361, 0.0], [0.0, 0.0, 32.653]], "sites_fractional": [["Ge", 0.9532, 0.964, 0.4397], ["Ge", 0.2433, 0.2374, 0.4317], ["Ge", 0.0143, 0.5102, 0.4322], ["Ge", 0.2177, 0.7211, 0.4338], ["Ge", 0.5102, 0.0093, 0.4327], ["Ge", 0.7265, 0.2019, 0.4448], ["Ge", 0.5341, 0.5334, 0.444], ["Ge", 0.7508, 0.7477, 0.4235], ["Ge", 0.1317, 0.3772, 0.3904], ["Ge", 0.3753, 0.1252, 0.3892], ["Ge", 0.1123, 0.8744, 0.3949], ["Ge", 0.38, 0.6225, 0.395], ["Ge", 0.6283, 0.3692, 0.4009], ["Ge", 0.8695, 0.1171, 0.3939], ["Ge", 0.6159, 0.8732, 0.3871], ["Ge", 0.8806, 0.6174, 0.3875], ["Ge", 0.9977, 0.2492, 0.3504], ["Ge", 0.2464, 0.994, 0.3496], ["Ge", 0.0002, 0.7509, 0.3472], ["Ge", 0.2556, 0.5009, 0.3483], ["Ge", 0.5041, 0.2553, 0.3499], ["Ge", 0.7483, 0.0, 0.3475], ["Ge", 0.4917, 0.7461, 0.3472], ["Ge", 0.7468, 0.49, 0.3498], ["Ge", 0.125, 0.125, 0.3044], ["Ge", 0.375, 0.375, 0.3044], ["Ge", 0.125, 0.625, 0.3044], ["Ge", 0.375, 0.875, 0.3044], ["Ge", 0.625, 0.125, 0.3044], ["Ge", 0.875, 0.375, 0.3044], ["Ge", 0.625, 0.625, 0.3044], ["Ge", 0.875, 0.875, 0.3044], ["Ge", 0.0, 0.0, 0.2609], ["Ge", 0.25, 0.25, 0.2609], ["Ge", 0.0, 0.5, 0.2609], ["Ge", 0.25, 0.75, 0.2609], ["Ge", 0.5, 0.0, 0.2609], ["Ge", 0.75, 0.25, 0.2609], ["Ge", 0.5, 0.5, 0.2609], ["Ge", 0.75, 0.75, 0.2609], ["Ge", 0.125, 0.375, 0.2175], ["Ge", 0.375, 0.125, 0.2175], ["Ge", 0.125, 0.875, 0.2175], ["Ge", 0.375, 0.625, 0.2175], ["Ge", 0.625, 0.375, 0.2175], ["Ge", 0.875, 0.125, 0.2175], ["Ge", 0.625, 0.875, 0.2175], ["Ge", 0.875, 0.625, 0.2175], ["Ge", 0.0, 0.25, 0.174], ["Ge", 0.25, 0.0, 0.174], ["Ge", 0.0, 0.75, 0.174], ["Ge", 0.25, 0.5, 0.174], ["Ge", 0.5, 0.25, 0.174], ["Ge", 0.75, 0.0, 0.174], ["Ge", 0.5, 0.75, 0.174], ["Ge", 0.75, 0.5, 0.174], ["Ge", 0.125, 0.125, 0.1305], ["Ge", 0.375, 0.375, 0.1305], ["Ge", 0.125, 0.625, 0.1305], ["Ge", 0.375, 0.875, 0.1305], ["Ge", 0.625, 0.125, 0.1305], ["Ge", 0.875, 0.375, 0.1305], ["Ge", 0.625, 0.625, 0.1305], ["Ge", 0.875, 0.875, 0.1305], ["Ge", 0.9913, 0.0045, 0.0885], ["Ge", 0.2511, 0.2547, 0.086], ["Ge", 0.0024, 0.5019, 0.0847], ["Ge", 0.2532, 0.7499, 0.0863], ["Ge", 0.4949, 0.0046, 0.0852], ["Ge", 0.7514, 0.2473, 0.0854], ["Ge", 0.499, 0.5023, 0.0873], ["Ge", 0.7538, 0.7486, 0.0884], ["Ge", 0.1298, 0.3794, 0.0391], ["Ge", 0.3713, 0.1321, 0.039], ["Ge", 0.1269, 0.8867, 0.0487], ["Ge", 0.392, 0.6389, 0.0414], ["Ge", 0.6296, 0.3828, 0.0449], ["Ge", 0.8659, 0.115, 0.0393], ["Ge", 0.6292, 0.8743, 0.0464], ["Ge", 0.882, 0.6359, 0.0423], ["Ge", 0.0382, 0.2074, 0.0066], ["Ge", 0.1943, 0.0483, 0.0059], ["Ge", 0.0006, 0.7808, 0.0022], ["Ge", 0.2807, 0.4974, 0.9975], ["Ge", 0.4916, 0.2786, 0.0001], ["Ge", 0.7634, 0.9495, 0.9886], ["Ge", 0.5758, 0.7355, 0.9903], ["Ge", 0.7533, 0.5103, 0.0015], ["O", 0.3321, 0.4719, 0.8335], ["O", 0.6708, 0.5935, 0.5466], ["O", 0.8411, 0.4268, 0.9693], ["Al", 0.9944, 0.8917, 0.6105], ["O", 0.8946, 0.8516, 0.5725], ["O", 0.9263, 0.4959, 0.7499], ["Al", 0.5696, 0.6154, 0.7834], ["O", 0.1843, 0.9926, 0.9567], ["Al", 0.1524, 0.7592, 0.6726], ["O", 0.9597, 0.7313, 0.7568], ["O", 0.6749, 0.8404, 0.518], ["O", 0.2039, 0.0491, 0.5242], ["O", 0.4435, 0.3272, 0.8851], ["Al", 0.0933, 0.2756, 0.91], ["Al", 0.7012, 0.31, 0.7958], ["Al", 0.6548, 0.8713, 0.7631], ["O", 0.2843, 0.7281, 0.8965], ["O", 0.7078, 0.4458, 0.6103], ["Al", 0.2338, 0.776, 0.5827], ["O", 0.1391, 0.9082, 0.5914], ["O", 0.2357, 0.7697, 0.7231], ["Al", 0.0611, 0.0177, 0.8398], ["Al", 0.5855, 0.9615, 0.5125], ["O", 0.7117, 0.337, 0.742], ["Al", 0.4776, 0.4478, 0.8487], ["Al", 0.8613, 0.1689, 0.8263], ["O", 0.3001, 0.6454, 0.5599], ["O", 0.0068, 0.2206, 0.9533], ["Al", 0.2108, 0.0423, 0.5786], ["O", 0.0876, 0.1289, 0.8874], ["O", 0.3585, 0.9902, 0.7463], ["Al", 0.3082, 0.4953, 0.5763], ["O", 0.9894, 0.3739, 0.8896], ["O", 0.2777, 0.3045, 0.6643], ["O", 0.8809, 0.9557, 0.7082], ["Al", 0.0239, 0.0046, 0.6892], ["O", 0.9575, 0.025, 0.6344], ["O", 0.7835, 0.2428, 0.4909], ["O", 0.0306, 0.2511, 0.5193], ["O", 0.5679, 0.9962, 0.7759], ["Al", 0.4433, 0.9611, 0.5953], ["O", 0.1339, 0.1746, 0.596], ["O", 0.9973, 0.1348, 0.8043], ["Al", 0.1345, 0.1915, 0.789], ["O", 0.1595, 0.9215, 0.873], ["O", 0.5585, 0.3871, 0.6752], ["Al", 0.7859, 0.5177, 0.5688], ["O", 0.475, 0.8791, 0.639], ["O", 0.3582, 0.3532, 0.5587], ["O", 0.3371, 0.3787, 0.7552], ["O", 0.2291, 0.3248, 0.9201], ["O", 0.946, 0.3069, 0.6199], ["Mg", 0.6539, 0.6115, 0.8847], ["O", 0.1346, 0.1391, 0.4472], ["O", 0.2531, 0.5451, 0.9453], ["Al", 0.5899, 0.8015, 0.66], ["Al", 0.4391, 0.1775, 0.8762], ["O", 0.3211, 0.5341, 0.6814], ["O", 0.5405, 0.7545, 0.8866], ["O", 0.3946, 0.3926, 0.9761], ["Mg", 0.4417, 0.2732, 0.7798], ["O", 0.4582, 0.5331, 0.903], ["O", 0.9785, 0.0122, 0.4886], ["O", 0.075, 0.9622, 0.7428], ["Al", 0.349, 0.3922, 0.5065], ["Mg", 0.8293, 0.896, 0.8383], ["O", 0.265, 0.7251, 0.6348], ["O", 0.8034, 0.528, 0.8947], ["O", 0.7497, 0.0364, 0.9407], ["Al", 0.9419, 0.7147, 0.5511], ["O", 0.5804, 0.5609, 0.8336], ["O", 0.9276, 0.4191, 0.4608], ["O", 0.8365, 0.4901, 0.675], ["O", 0.6336, 0.0708, 0.6965], ["O", 0.1267, 0.3417, 0.8056], ["O", 0.225, 0.7486, 0.8084], ["O", 0.0108, 0.7802, 0.6474], ["Al", 0.2009, 0.6363, 0.5165], ["O", 0.6728, 0.8333, 0.9613], ["Al", 0.9417, 0.8901, 0.7595], ["Al", 0.814, 0.3637, 0.6412], ["O", 0.108, 0.3921, 0.7021], ["O", 0.8935, 0.6134, 0.5906], ["Al", 0.8648, 0.6227, 0.7746], ["Al", 0.6018, 0.0726, 0.8265], ["O", 0.0608, 0.1585, 0.6815], ["O", 0.5487, 0.6492, 0.6562], ["O", 0.7167, 0.8752, 0.6388], ["O", 0.3446, 0.8777, 0.5634], ["O", 0.2628, 0.7581, 0.4841], ["O", 0.6478, 0.6008, 0.9743], ["Al", 0.3476, 0.0186, 0.8019], ["Mg", 0.3014, 0.2516, 0.6061], ["O", 0.7551, 0.2473, 0.6663], ["O", 0.8336, 0.8637, 0.4454], ["O", 0.0492, 0.6585, 0.8852], ["Mg", 0.684, 0.8724, 0.9048], ["Al", 0.4241, 0.6805, 0.9141], ["O", 0.4437, 0.1336, 0.8201], ["O", 0.5884, 0.1338, 0.8791], ["Mg", 0.3045, 0.9156, 0.5075], ["Al", 0.5083, 0.0572, 0.7298], ["O", 0.5616, 0.3478, 0.8129], ["Al", 0.1722, 0.2506, 0.7005], ["Al", 0.7405, 0.9595, 0.6845], ["Al", 0.0673, 0.5212, 0.7275], ["O", 0.8656, 0.6804, 0.5066], ["O", 0.8844, 0.4153, 0.5472], ["O", 0.5722, 0.9924, 0.5643], ["Al", 0.667, 0.168, 0.9237], ["O", 0.0929, 0.5994, 0.6807], ["Al", 0.6343, 0.2527, 0.6982], ["Al", 0.7876, 0.4632, 0.7249], ["Mg", 0.9812, 0.4171, 0.8298], ["O", 0.7178, 0.5814, 0.7578], ["O", 0.4999, 0.2122, 0.7283], ["O", 0.7172, 0.1539, 0.8052], ["O", 0.9955, 0.8881, 0.816], ["O", 0.3459, 0.0825, 0.8985], ["Al", 0.1952, 0.4615, 0.6613], ["O", 0.6439, 0.935, 0.8494], ["O", 0.5931, 0.7654, 0.7955], ["O", 0.3914, 0.8937, 0.8335], ["Al", 0.2467, 0.4364, 0.7921], ["Mg", 0.9066, 0.1144, 0.9173], ["Al", 0.2065, 0.0365, 0.9066], ["Al", 0.5734, 0.4914, 0.6348], ["O", 0.788, 0.2534, 0.9108], ["Al", 0.1579, 0.6618, 0.923], ["O", 0.5658, 0.2125, 0.96], ["Al", 0.9048, 0.3313, 0.504], ["O", 0.3491, 0.0847, 0.5999], ["O", 0.1706, 0.559, 0.7668], ["O", 0.2258, 0.4842, 0.5149], ["O", 0.0919, 0.7093, 0.9678], ["O", 0.4291, 0.6275, 0.763], ["O", 0.7955, 0.8913, 0.78], ["Al", 0.7138, 0.6912, 0.5103], ["Mg", 0.0563, 0.7216, 0.8125], ["O", 0.6511, 0.6534, 0.4583], ["Al", 0.2616, 0.8206, 0.8535], ["O", 0.4321, 0.5187, 0.6111], ["Mg", 0.7266, 0.8913, 0.5785], ["Mg", 0.0461, 0.3546, 0.5725], ["Mg", 0.4012, 0.3859, 0.7009], ["O", 0.8403, 0.3254, 0.82], ["Al", 0.3525, 0.4144, 0.9191], ["Al", 0.8531, 0.3935, 0.9165], ["O", 0.0982, 0.714, 0.5475], ["Al", 0.2841, 0.675, 0.7634], ["O", 0.9052, 0.8855, 0.9773], ["O", 0.6428, 0.8448, 0.7106], ["O", 0.2094, 0.1794, 0.7441], ["O", 0.6268, 0.0794, 0.4641], ["Mg", 0.939, 0.6226, 0.6477], ["Al", 0.0879, 0.1202, 0.4987], ["Al", 0.3884, 0.6316, 0.6473], ["O", 0.9223, 0.5976, 0.8239], ["O", 0.4579, 0.9471, 0.4801], ["O", 0.7971, 0.7604, 0.877], ["O", 0.88, 0.0506, 0.8622], ["O", 0.1633, 0.9281, 0.6757], ["Al", 0.0123, 0.1711, 0.6304], ["O", 0.3343, 0.2798, 0.4714], ["O", 0.1136, 0.6165, 0.4566], ["Al", 0.5334, 0.8295, 0.8395], ["O", 0.4657, 0.4852, 0.4875], ["Al", 0.8975, 0.6412, 0.8766], ["Al", 0.2209, 0.9282, 0.726], ["O", 0.4431, 0.733, 0.9636], ["O", 0.2058, 0.0679, 0.8146], ["O", 0.1803, 0.4506, 0.6066]]}, "definitions": "The barrier for holes is the channel's valence edge less the insulator's, and that for electrons is the insulator's conduction edge less the channel's. By our own rule, the glass's valence edge passes over one filled level for every 20 anions, which in oxides usually puts it 0.2 to 0.7 eV under the highest, and with nitrogen can put it further. Its conduction edge passes over up to as many empty levels that are spread over fewer than ten atoms.", "run_times": ["r²SCAN and HSE06 on the channel's crystal in our DFT code (8 atoms): 44 s on 16 vCPUs (Intel Xeon).", "melt, quench and vibrations of the glass with PET-MAD, 6 runs (120 atoms): 1,024 to 1,135 s each on 4 vCPUs (Intel Xeon).", "r²SCAN relaxation of the glass in our DFT code, 6 runs (120 atoms): 125 to 513 s each on 16 vCPUs (AMD EPYC, Intel Xeon).", "levels of the glass in our DFT code, once with HSE06 and twice with dielectric-dependent PBE0, 6 runs (120 atoms): 179 to 343 s each on 16 vCPUs (AMD EPYC, Intel Xeon).", "melt and quench of the insulator on the channel with PET-MAD, 10 runs (260 atoms): 625 to 1,702 s each on 16 vCPUs (AMD EPYC, Intel Xeon).", "r²SCAN relaxation of the stack in our DFT code, 10 runs (260 atoms): 230 to 518 s each on 16 vCPUs (AMD EPYC, Intel Xeon)."]}